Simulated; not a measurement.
{"formula": "BaLa2Ni", "space_group": "R3m", "property": "electric field gradients and quadrupole couplings", "method": {"name": "r²SCAN", "program": "our DFT code", "known_error": "These runs use our DFT code's usual PAW data, as the ground state did."}, "notes": ["The gradients are for atoms at rest. Vzz is the tensor's principal value of largest size. A coupling is the size of eQVzz/h, for the isotope's tabulated quadrupole moment Q (Stone, IAEA, INDC(NDS)-0833, 2021). A site's number counts its element's sites in the structure's order.", "The gradients are those of the magnetic state, whose order, uneven filling of the orbitals or slight distortion can give a site a gradient or an asymmetry that the structure's symmetry forbids. Where it makes a site's atoms differ, the largest is given. An NQR line leaves out the hyperfine field of that order, which would split it."], "caution": "Some of these results are doubtful; see the notes after them.", "values": {"sites": {"Ba": {"Vzz_1e21_V_per_m2": 1.37, "asymmetry": 0.0, "isotope": "137Ba", "quadrupole_coupling_size_MHz": 7.82, "highest_NQR_line_MHz": 3.91}, "La1": {"Vzz_1e21_V_per_m2": 5.77, "asymmetry": 0.0, "Vzz_axis": "along c", "isotope": "139La", "quadrupole_coupling_size_MHz": 28.7, "highest_NQR_line_MHz": 6.16}, "La2": {"Vzz_1e21_V_per_m2": 5.91, "asymmetry": 0.0, "Vzz_axis": "along c", "isotope": "139La", "quadrupole_coupling_size_MHz": 29.4, "highest_NQR_line_MHz": 6.31}, "Ni": {"Vzz_1e21_V_per_m2": -1.17, "asymmetry": 0.0, "isotope": "61Ni", "quadrupole_coupling_size_MHz": 4.59, "highest_NQR_line_MHz": 2.3}}}, "structure": {"cell": {"a": 4.237, "c": 29.921}, "sites": [["Ba", "3a", 0, 0, 0], ["La", "3a", 0, 0, 0.2177], ["La", "3a", 0, 0, 0.4532], ["Ni", "3a", 0, 0, 0.8364]], "relaxed_in": "r²SCAN", "starting_structure": "a calculated one from the Alexandria database"}, "ground_state": {"method": "r²SCAN", "program": "our DFT code", "energy_above_hull_meV_per_atom": null, "magnetic_order": "ferromagnetic", "kind_of_order_is_decided_in_this_method": false}, "notes_on_the_results": {"notes": ["The gradient at Ni is less sure than the known error says. In our repeats of gradients over 0.3 × 10²¹ V/m² that passed our other checks, our DFT code's and VASP's sizes differed by over a quarter at 17 of 48 sites of Ni, against 4% of the sites of most other elements.", "At Ba and Ni, a coarser mesh of k-points may change the gradient by up to a quarter, or by 0.04 × 10²¹ V/m² where it is small.", "The remaining notes are on the crystal's structure and ground state.", "The magnetic order is undecided, since a rougher run with opposed spins, which are slight within the atomic spheres, ended near or below parallel spins and wasn't followed up. DFT often gives a metal weak moments that the real one lacks, so this one's may not be real.", "We don't give the energy above the hull, which is in doubt."]}, "run_times": {"this_property": ["Our DFT code, r²SCAN single point with electric field gradients (4 atoms, 7,744 k-points, spin-polarised): 6.6 min on 16 vCPUs (Intel Xeon).", "Our DFT code, r²SCAN single point with electric field gradients on a coarser k-mesh as a check (4 atoms, 3,267 k-points, spin-polarised): 8.2 min on 4 vCPUs (Intel Xeon).", "Together these used 2.3 vCPU-hours."]}}